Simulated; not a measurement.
{"formula": "La2PtCu5", "space_group": "Cmcm", "property": "electric field gradients and quadrupole couplings", "method": {"name": "r²SCAN", "program": "dft", "known_error": "These runs use's own PAW data, which differ from the ground state's."}, "notes": ["The gradients are for atoms at rest. Vzz is the tensor's principal value of largest size. A coupling is the size of eQVzz/h, for the isotope's tabulated quadrupole moment Q (Stone, IAEA, INDC(NDS)-0833, 2021). A site's number counts its element's sites in the structure's order.", "Spin–orbit coupling is left out, which can move the gradients at and beside Pt. In our tests it moved some heavy elements' by next to nothing, and Bi's in Bi₂Se₃ by over half.", "We haven't compared a gradient at Pt with measurement, so the known error doesn't cover it."], "values": {"sites": {"La1": {"Vzz_1e21_V_per_m2": -4.98, "asymmetry": 0.45, "isotope": "139La", "quadrupole_coupling_size_MHz": 24.8, "highest_NQR_line_MHz": 5.21}, "La2": {"Vzz_1e21_V_per_m2": 1.32, "asymmetry": 0.57, "isotope": "139La", "quadrupole_coupling_size_MHz": 6.59, "highest_NQR_line_MHz": 1.36}, "Pt": {"Vzz_1e21_V_per_m2": 28.3, "asymmetry": 0.34, "Vzz_axis": "along a"}, "Cu1": {"Vzz_1e21_V_per_m2": 0.94, "asymmetry": 0.68, "isotope": "63Cu", "quadrupole_coupling_size_MHz": 4.97, "highest_NQR_line_MHz": 2.67}, "Cu2": {"Vzz_1e21_V_per_m2": 6.04, "asymmetry": 0.06, "isotope": "63Cu", "quadrupole_coupling_size_MHz": 32.1, "highest_NQR_line_MHz": 16.1}, "Cu3": {"Vzz_1e21_V_per_m2": -2.35, "asymmetry": 0.08, "isotope": "63Cu", "quadrupole_coupling_size_MHz": 12.5, "highest_NQR_line_MHz": 6.26}}}, "structure": {"cell": {"a": 4.165, "b": 15.731, "c": 8.978}, "sites": [["La", "4a", 0, 0, 0], ["La", "4c", 0, 0.2017, 0.25], ["Pt", "4c", 0, 0.5611, 0.25], ["Cu", "4c", 0, 0.3955, 0.25], ["Cu", "8f", 0, 0.1771, 0.6173], ["Cu", "8f", 0, 0.3378, 0.5119]], "relaxed_in": "r²SCAN", "starting_structure": "a calculated one from the Alexandria database"}, "ground_state": {"method": "r²SCAN", "program": "dft", "energy_above_hull_meV_per_atom": 59, "magnetic_order": "none"}, "notes_on_the_results": {"notes": ["By Löwdin's projections in the DFT code, Pt's d orbitals hold 9.10 electrons, and dxy + dx²−y² − (dxz + dyz)/2 − dz² is +0.02, with z along the axis of Vzz. These counts move charge from anions to cations, so they compare only between sites with like neighbours, and to about 0.03 electron. A positive imbalance makes Vzz more positive, but uneven p orbitals, which aren't counted, often outweigh it.", "The gradient at Pt is what is left of large parts that cancel.", "At La1, La2, Cu1, Cu2 and Cu3, a coarser mesh of k-points may change the gradient by up to a quarter, or by 0.04 × 10²¹ V/m² where it is small."]}, "run_times": {"this_property": ["r²SCAN single point with electric field gradients (16 atoms, 640 k-points): 3.1 min on 4 vCPUs (Intel Xeon).", "r²SCAN single point with electric field gradients on a coarser k-mesh as a check (16 atoms, 288 k-points): 2.4 min on 4 vCPUs (Intel Xeon).", "r²SCAN single point (16 atoms, 288 k-points): 52 s on 16 vCPUs (Intel Xeon).", "Together these used 36 vCPU-minutes."]}}